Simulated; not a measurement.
{"formula": "C10H8Er2N4O14S", "space_group": "C2/c", "property": "band gap", "method": {"name": "HSE06, without phonons or spin–orbit coupling", "program": "our DFT code", "known_error": "In our tests on crystals other than halides to which it gave 4 to 6 eV, HSE06 missed 14 measured band gaps by 0.4 eV on average, nearly always too narrow, and 28 edges of absorption by as much, either way."}, "notes": ["Real 4f levels can lie within the gap, and absorb light below it.", "Coordinates of k are in the reciprocal axes of the conventional cell.", "The remaining notes are on the crystal's structure and ground state.", "Er is calculated as trivalent, with its 4f electrons held in the core, so their moment and levels are left out. Its PAW file is pslibrary's, regenerated with an added f projector that was set by agreement with VASP."], "values": {"band_gap_eV": 4.64, "gap_type": "direct", "valence_top_at": "zone-boundary point k = (1, 0, 0)", "conduction_bottom_at": "zone-boundary point k = (1, 0, 0)", "least_direct_gap_eV": 4.64}, "structure": {"cell": {"a": 20.683, "b": 6.544, "c": 12.877, "beta": 107.04}, "sites": [["Er", "8f", 0.1476, 0.0783, 0.2892], ["C", "8f", 0.0836, 0.4825, 0.0935], ["C", "8f", 0.1259, 0.3877, 0.9625], ["C", "8f", 0.132, 0.2319, 0.0376], ["C", "8f", 0.1545, 0.4129, 0.8707], ["C", "8f", 0.163, 0.0276, 0.0477], ["O", "8f", 0.0429, 0.0921, 0.7007], ["O", "8f", 0.0482, 0.1624, 0.3319], ["O", "8f", 0.1639, 0.4093, 0.341], ["O", "8f", 0.1703, 0.256, 0.8277], ["O", "8f", 0.1709, 0.058, 0.6395], ["O", "8f", 0.1794, 0.057, 0.4726], ["O", "8f", 0.2385, 0.4023, 0.6787], ["N", "8f", 0.0948, 0.4569, 0.5004], ["N", "8f", 0.1065, 0.2947, 0.1194], ["H", "8f", 0.0599, 0.4204, 0.6396], ["H", "8f", 0.0803, 0.3226, 0.4602], ["H", "8f", 0.2134, 0.2738, 0.6525], ["H", "8f", 0.2203, 0.4465, 0.7364], ["S", "4e", 0, 0.0319, 0.25]], "relaxed_in": "r²SCAN+rVV10", "starting_structure": "a measured one from the Crystallography Open Database"}, "ground_state": {"method": "r²SCAN+rVV10", "program": "our DFT code", "energy_above_hull_meV_per_atom": 98, "band_gap_eV": 3.76, "magnetic_order_without_4f_moments": "none"}, "run_times": {"this_property": ["Our DFT code, HSE06 single point with band energies (78 atoms, 9 k-points, bands at 5 k-points): 6.9 min on 32 vCPUs (AMD EPYC)."]}}